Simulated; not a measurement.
{"formula": "NaAgTcCl6", "space_group": "P-31c", "property": "effective masses", "method": {"name": "r²SCAN without spin–orbit coupling or phonons, as the bare bands' conductivity masses, averaged over each edge's carriers at 300 K", "program": "The DFT code and BoltzTraP2 26.3.1"}, "notes": ["A carrier's mass is the harmonic mean over directions.", "The distance to the next band is the least at one k-point, among the states within 0.1 eV of the edge.", "The masses are averaged over magnetic domains.", "The moments are held in their order, which a real crystal may have lost at 300 K. Another order, even of nearly the same energy, can halve or double a heavy mass.", "The remaining notes are on the crystal's structure and ground state.", "r²SCAN can choose the wrong magnetic order, or give one to a crystal that really has none."], "caution": "Some of these results are doubtful; see the notes after them.", "values": {"electron_mass_mₑ": 5.1, "electron_masses_by_direction_mₑ": {"in the ab plane": 4.9, "along c": 5.4}, "electron_density_of_states_mass_mₑ": 4.2, "effective_density_of_conduction_states_at_300_K_per_cm3": 2.2e+20, "distance_to_the_next_conduction_band_of_its_spin_eV": 0.0, "hole_mass_mₑ": 4.1, "hole_masses_by_direction_mₑ": {"in the ab plane": 5.0, "along c": 3.1}, "hole_density_of_states_mass_mₑ": 4.9, "effective_density_of_valence_states_at_300_K_per_cm3": 2.7e+20, "distance_to_the_next_valence_band_of_its_spin_eV": 0.0}, "structure": {"cell": {"a": 6.592, "c": 11.436}, "sites": [["Na", "2c", "1/3", "2/3", 0.25], ["Ag", "2b", 0, 0, 0], ["Tc", "2d", "2/3", "1/3", 0.25], ["Cl", "12i", 0.0421, 0.3719, 0.6294]], "relaxed_in": "r²SCAN", "starting_structure": "a calculated one from the Alexandria database"}, "ground_state": {"method": "r²SCAN", "program": "dft", "energy_above_hull_meV_per_atom": 14, "magnetic_order": "antiferromagnetic"}, "notes_on_the_results": {"notes": ["The magnetic cell is twice as large as the crystal's primitive cell. That folds the bands, so the next band can be the same one, brought from another wavevector.", "The remaining notes are on the crystal's structure and ground state.", "Without a U, the gap in r²SCAN of a compound with moments on an open d shell can be several times too narrow."], "on_the_method": {"known_error": "We have no test on magnets or on bands as narrow as its electrons' and holes', whose masses depend strongly on the functional, and whose real carriers often hop as small polarons."}}, "run_times": {"this_property": ["r²SCAN single point with band energies, 10 runs (36 atoms, 72 k-points, spin-polarised): from 1.9 min (bands at 1 k-point) to 9.9 min (bands at 160 k-points) on 16 vCPUs, summing to 57 min.", "BoltzTraP2, band interpolation and Boltzmann transport (36 atoms, 32 bands, 426 irreducible k-points): 12 s on 4 vCPUs (AMD EPYC).", "Together these used 15 vCPU-hours."]}}